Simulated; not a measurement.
{"formula": "TiCu2", "space_group": "Cmcm", "property": "altermagnetism and spin splitting", "method": {"name": "r²SCAN", "program": "dft", "known_error": "Its classing of a given order agreed with a second analysis for all 137 antiferromagnets in our tests, so it is as sure as the calculated order and structure."}, "notes": ["The remaining notes are on the crystal's structure and ground state.", "r²SCAN can give a metal moments that are too large, or that the real one lacks, and can choose the wrong order."], "values": {"is_altermagnet": false, "largest_spin_moment_within_a_sphere_μB": 0.56}, "structure": {"cell": {"a": 7.946, "b": 4.527, "c": 4.371}, "sites": [["Ti", "4c", 0, 0.2054, 0.25], ["Cu", "8g", 0.1729, 0.6875, 0.25]], "relaxed_in": "r²SCAN", "starting_structure": "a calculated one from the Materials Project"}, "ground_state": {"method": "r²SCAN", "program": "dft", "energy_above_hull_meV_per_atom": 0, "magnetic_order": "antiferromagnetic"}, "notes_on_the_results": {"notes": ["In the calculated order, spins are parallel out to 4.53 Å, and opposed in all of the Ti–Ti pairs at 4.55 Å and in all at 4.57 Å. The real crystal's pattern can be another.", "It isn't an altermagnet, since a translation takes one spin's atoms to the other's, which makes the two spins' bands the same at every k-point. None of the orders that were searched is one."]}}